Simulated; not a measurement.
{"formula": "Zr3Ni4", "space_group": "R-3", "property": "Bader charges", "method": {"name": "r²SCAN, with Bader's analysis of the density", "program": "our DFT code", "known_error": "In our tests on over 100 crystals, our DFT code's and VASP's mean charges of an element differed by 0.01 e in the median, and by about 0.3 e at most, in perchlorates, where our DFT code's match a calculation with all the electrons."}, "notes": ["Sites are numbered by element in the order of the structure's list, and are given only where an element's atoms differ by 0.05 e or more.", "A Bader charge is not an oxidation state: in a salt it's usually smaller, and in an alloy it also counts how the atoms share the space.", "Our own script averages the atoms' charges, and gives any maximum of the density on a bond between two like atoms of a non-metal or metalloid to those atoms.", "Electrons between the atoms, as in an electride, count as an atom's unless the density has a maximum there."], "structure": {"cell": {"a": 11.974, "c": 5.214}, "sites": [["Zr", "18f", 0.0407, 0.214, 0.2281], ["Ni", "3a", 0, 0, 0], ["Ni", "3b", 0, 0, 0.5], ["Ni", "18f", 0.0555, 0.2741, 0.7141]], "relaxed_in": "r²SCAN", "starting_structure": "a calculated one from the Alexandria database"}, "values": {"mean_charges_e": {"Zr": 1.51, "Ni": -1.13}, "charges_of_unlike_sites_e": {"Ni1": -1.12, "Ni2": -0.93, "Ni3": -1.17}, "mean_basin_volumes_Å3": {"Zr": 13.7, "Ni": 16.7}}, "ground_state": {"method": "r²SCAN", "program": "our DFT code", "energy_above_hull_meV_per_atom": 32, "magnetic_order": "none"}, "run_times": {"this_property": ["Our DFT code, r²SCAN single point with Bader charges (14 atoms, 490 k-points): 31 s on 16 vCPUs (Intel Xeon)."]}}